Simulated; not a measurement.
{"material": "amorphous Sn₄₆In₃₂Zn₂₂ oxide", "family": "amorphous oxide semiconductors", "design": {"base": "Sn", "second": "In", "second_percent": 32, "third": "Zn", "third_percent": 22, "fourth": null, "fourth_percent": 0}, "nominal_atomic_percent": {"In": 12.21, "O": 61.83, "Sn": 17.56, "Zn": 8.4}, "method": "One cell of this glass, which learned potentials quenched from the melt and DFT then relaxed. One cell's values scatter about the glass's. Springs kept the hot anions from pairing. So fast a quench leaves more disorder than a real glass has, and the composition may really crystallise or unmix. VASP then calculated the cells in r²SCAN+rVV10 at one k-point, without spin. A cell counts as relaxed if no force is over 0.15 eV/Å. A learned potential proposes how the ions follow a strain or a field, and directions in which it slides are pinned. That can leave one cell's modulus a fifth too high. The moduli are Voigt's averages, an upper bound. Neighbours are counted within 1.32 times the cation's usual distance to its three nearest anions, and their means are over the cations. The mean bond length averages each kind of bond's median. The formation energy is from the elements' crystals and molecules, whose runs had their own cutoff and k-meshes, with no correction. The electrons' responses are plain r²SCAN's. The spectrum is of independent electrons on a finer mesh, with the empty bands raised by HSE06's shift. Tauc's line is fitted where α is 30,000 to 200,000 per cm, and no gap is given where it ends well below the cells' lowest transitions. The index is at 633 nm, from ε∞ in a finite field, with that spectrum's dispersion.", "check_against_measurements": {"summary": "Against measurements on dense films and bulk glasses of oxides and oxynitrides, this method's mean error, and its root-mean-square error in a change, were: density 1% low and 5% (45 cases); Young's modulus 18% low and 21% (29 cases); index 1% high and 3% (34 cases); dielectric constant κ 3% low and 37% (76 cases); Tauc gap 13% low and 23% (31 cases, and 1 with no value). Over amorphous materials of all sorts, they were 1% high and 2% for 50 bond lengths, and 1% high and 13% for 53 coordination numbers. No formation energy or thermal conductivity was compared.", "properties": {"density": {"bar": "met", "least_change_taken_as_resolved": "12%"}, "Young's modulus": {"bar": "missed, with an error in a change of 21% (23% among films), against a bar of 11% and 64% for predicting no change", "least_change_taken_as_resolved": "26%"}, "refractive index": {"bar": "missed, with an error in a change of 4.1% among films, against a bar of 3.5% and 19% for predicting no change", "least_change_taken_as_resolved": "7%"}, "dielectric constant κ": {"bar": "missed, with an error in a change of 37% (45% among films), against a bar of 15% and 90% for predicting no change", "least_change_taken_as_resolved": "57%"}, "mean bond length": {"bar": "missed, with an error in a change of 2.7% among films, against a bar of 2% and 22% for predicting no change", "least_change_taken_as_resolved": "4%"}, "mean coordination number": {"bar": "missed, with an error in a change of 13% (15% among films), against a bar of 10% and 69% for predicting no change", "least_change_taken_as_resolved": "17%"}}}, "atoms_in_the_cell": {"In": 12, "O": 63, "Sn": 18, "Zn": 9}, "density_g_per_cm3": 6.188, "youngs_modulus_gpa": 101.98, "mean_coordination": 5.282, "mean_bond_length_angstrom": 2.071, "formation_energy_ev_per_atom": -1.699, "bulk_modulus_gpa": 99.18, "shear_modulus_gpa": 38.378, "failures": [], "structure_from_the_learned_potential": {"cubic_cell_side_angstrom": 11.115, "positions_angstrom": {"In": [[2.056, 6.788, 1.936], [4.248, 10.752, 4.185], [2.811, 2.308, 6.653], [1.796, 7.988, 10.382], [7.11, 6.303, 3.226], [1.095, 4.739, 4.328], [8.636, 2.795, 7.628], [9.371, 5.765, 9.856], [10.997, 1.827, 5.093], [0.768, 2.878, 9.883], [0.432, 2.175, 1.883], [0.646, 4.888, 7.545]], "O": [[7.04, 6.691, 6.398], [2.038, 6.731, 8.521], [7.774, 4.636, 2.283], [2.129, 3.56, 8.399], [3.307, 0.421, 0.492], [2.681, 9.458, 9.071], [9.707, 4.45, 6.922], [4.714, 8.297, 4.562], [7.042, 2.025, 9.741], [6.404, 7.352, 1.411], [9.596, 6.269, 0.747], [4.034, 6.245, 2.345], [1.09, 3.41, 5.93], [3.359, 0.589, 7.817], [8.388, 0.037, 3.826], [5.533, 10.53, 9.9], [7.294, 1.029, 7.489], [3.496, 1.525, 4.695], [4.388, 2.433, 10.062], [4.771, 2.856, 2.28], [7.942, 4.301, 10.26], [4.004, 6.401, 6.429], [7.322, 8.233, 4.044], [3.467, 8.355, 0.665], [4.788, 7.362, 9.608], [2.077, 7.139, 4.089], [10.124, 3.317, 0.848], [0.034, 9.447, 4.111], [10.672, 10.186, 8.157], [10.887, 8.689, 10.374], [0.506, 5.553, 2.511], [8.094, 9.72, 6.115], [5.781, 10.61, 5.474], [9.91, 8.085, 5.762], [8.855, 0.28, 10.572], [7.832, 9.306, 9.012], [5.711, 5.212, 4.515], [2.059, 8.942, 6.566], [9.147, 1.75, 5.896], [2.862, 9.96, 2.958], [9.355, 6.928, 8.11], [4.637, 3.385, 6.252], [6.974, 4.051, 7.74], [0.754, 0.893, 3.427], [0.104, 0.14, 0.976], [7.441, 2.088, 1.296], [6.455, 1.965, 4.318], [1.182, 0.692, 9.514], [3.152, 4.545, 4.231], [0.855, 8.444, 1.566], [9.902, 2.328, 9.264], [10.703, 3.369, 3.512], [1.787, 2.946, 0.574], [5.678, 10.517, 2.408], [4.706, 4.929, 8.577], [9.074, 5.943, 4.138], [2.657, 6.061, 11.075], [5.396, 4.774, 0.162], [5.213, 8.827, 7.46], [0.094, 4.891, 9.537], [1.197, 0.812, 6.337], [0.397, 6.102, 5.876], [8.932, 9.042, 2.174]], "Sn": [[7.289, 0.091, 9.235], [6.287, 8.646, 5.784], [3.526, 7.867, 7.832], [1.521, 10.632, 7.749], [9.746, 4.858, 2.269], [9.102, 6.191, 6.18], [0.806, 8.005, 5.341], [8.654, 2.443, 10.911], [7.46, 0.645, 5.535], [3.984, 6.437, 4.352], [0.989, 10.236, 2.491], [10.701, 10.687, 10.179], [5.96, 3.759, 9.587], [3.839, 0.492, 9.726], [5.592, 5.112, 6.742], [4.702, 3.084, 4.246], [4.716, 6.695, 0.446], [9.076, 9.294, 4.193]], "Zn": [[2.953, 5.089, 9.397], [6.93, 0.917, 2.645], [6.939, 9.083, 2.092], [9.26, 8.887, 7.721], [3.622, 2.427, 0.831], [6.333, 3.681, 1.517], [6.115, 8.589, 9.236], [4.106, 10.006, 1.335], [10.087, 8.09, 1.013]]}}, "structure_relaxed_by_dft": {"cubic_cell_side_angstrom": 11.11, "positions_angstrom": {"In": [[2.057, 6.776, 1.934], [4.256, 10.74, 4.177], [2.805, 2.303, 6.647], [1.783, 7.98, 10.376], [7.1, 6.299, 3.229], [1.091, 4.73, 4.331], [8.65, 2.809, 7.618], [9.365, 5.779, 9.857], [10.992, 1.822, 5.083], [0.762, 2.883, 9.884], [0.424, 2.173, 1.876], [0.661, 4.903, 7.546]], "O": [[7.029, 6.683, 6.393], [2.028, 6.718, 8.516], [7.767, 4.635, 2.281], [2.126, 3.55, 8.398], [3.297, 0.421, 0.49], [2.675, 9.446, 9.07], [9.717, 4.453, 6.904], [4.713, 8.295, 4.566], [7.008, 2.016, 9.773], [6.403, 7.349, 1.407], [9.583, 6.265, 0.758], [4.045, 6.244, 2.346], [1.087, 3.403, 5.929], [3.362, 0.585, 7.806], [8.389, 0.04, 3.835], [5.519, 10.523, 9.895], [7.286, 1.04, 7.501], [3.498, 1.518, 4.692], [4.376, 2.442, 10.047], [4.766, 2.856, 2.284], [7.94, 4.299, 10.242], [3.999, 6.397, 6.426], [7.317, 8.232, 4.045], [3.47, 8.348, 0.653], [4.789, 7.349, 9.604], [2.086, 7.159, 4.076], [10.12, 3.323, 0.84], [0.037, 9.439, 4.091], [10.671, 10.18, 8.146], [10.867, 8.679, 10.36], [0.5, 5.56, 2.523], [8.098, 9.72, 6.125], [5.785, 10.607, 5.477], [9.907, 8.074, 5.741], [8.853, 0.285, 10.564], [7.832, 9.308, 9.029], [5.712, 5.2, 4.519], [2.059, 8.937, 6.565], [9.149, 1.748, 5.897], [2.868, 9.962, 2.944], [9.334, 6.93, 8.104], [4.631, 3.381, 6.259], [6.975, 4.044, 7.726], [0.761, 0.893, 3.42], [0.099, 0.142, 0.965], [7.462, 2.095, 1.312], [6.46, 1.972, 4.331], [1.181, 0.692, 9.505], [3.148, 4.542, 4.225], [0.863, 8.438, 1.548], [9.898, 2.323, 9.259], [10.678, 3.36, 3.505], [1.786, 2.952, 0.578], [5.68, 10.517, 2.408], [4.713, 4.936, 8.571], [9.069, 5.94, 4.137], [2.65, 6.05, 11.073], [5.393, 4.772, 0.159], [5.213, 8.819, 7.462], [0.082, 4.892, 9.533], [1.19, 0.792, 6.322], [0.427, 6.109, 5.874], [8.929, 9.041, 2.174]], "Sn": [[7.276, 0.096, 9.242], [6.288, 8.645, 5.789], [3.526, 7.856, 7.839], [1.526, 10.626, 7.744], [9.737, 4.855, 2.277], [9.089, 6.191, 6.177], [0.811, 8.009, 5.331], [8.649, 2.445, 10.903], [7.46, 0.647, 5.548], [3.981, 6.438, 4.349], [0.996, 10.234, 2.477], [10.692, 10.68, 10.167], [5.958, 3.759, 9.582], [3.828, 0.5, 9.719], [5.587, 5.106, 6.735], [4.702, 3.082, 4.251], [4.715, 6.691, 0.447], [9.072, 9.289, 4.19]], "Zn": [[2.959, 5.064, 9.408], [6.944, 0.921, 2.652], [6.931, 9.076, 2.091], [9.258, 8.888, 7.721], [3.621, 2.433, 0.83], [6.327, 3.678, 1.515], [6.117, 8.58, 9.241], [4.116, 9.999, 1.317], [10.083, 8.088, 1.014]]}}, "run_times": ["melt and quench on the learned potential PET-MAD-S 1.6 (with VASP's single points, to correct its pressure), 6 runs (97 to 102 atoms): 3,340 to 5,720 s each on 16 vCPUs (AMD EPYC, Intel Xeon).", "r²SCAN+rVV10 relaxation in VASP, 6 runs (97 to 102 atoms): 758 to 7,203 s each on 16 vCPUs (AMD EPYC, Intel Xeon).", "r²SCAN response to a field in VASP, 4 runs (97 to 102 atoms): 2,093 to 3,298 s each on 16 vCPUs (AMD EPYC).", "r²SCAN+rVV10 force constants in VASP, 4 runs (97 to 102 atoms): 1,466 to 2,596 s each on 16 vCPUs (AMD EPYC, Intel Xeon).", "r²SCAN+rVV10 elastic constants in VASP, 6 runs (97 to 102 atoms): 2,503 to 3,226 s each on 16 vCPUs (AMD EPYC, Intel Xeon).", "HSE06 levels in VASP, 4 runs (97 to 102 atoms): 281 to 347 s each on 16 vCPUs (AMD EPYC, Intel Xeon).", "r²SCAN optical spectrum in VASP, 4 runs (97 to 102 atoms): 1,434 to 3,439 s each on 16 vCPUs (AMD EPYC, Intel Xeon)."]}